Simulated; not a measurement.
{"property": "formation energy and charge levels of a defect in a 2D semiconductor or insulator", "host": "monolayer WSe₂ (2H) under 2% biaxial compression", "formula": "WSe2", "defect": "the atoms of O₂ on a site of Se", "symbol": "O₂_Se", "series": ["Groups on a site of Se, in monolayer WSe₂ under 2% biaxial compression, with what is put in changing", "O₂_Se in monolayer WSe₂, with the biaxial strain changing"], "method": "Plane-wave PAW DFT in our DFT code, on a free-standing monolayer that repeats only in its plane, with no symmetry and no vibrations. r²SCAN+rVV10 made 80 rough relaxations in a cell of 48 sites at one k-point, from different sites, remade bonds, random moves and net spins, and from the lowest neutral shapes among 120 relaxations in a learned potential. The search had no starts from the learned potential PET-MAD. In 3,051 other cases its starts gave a neutral form over 0.1 eV (4% of a typical gap) below the other first starts' in 1.0%, and such a form of another defect in 2.4%. That test covered only neutral states. r²SCAN+rVV10 relaxed the lowest few at each charge in the main cell of 108 sites at Γ, and HSE06, which has no dispersion here, relaxed the lowest few of those, and each charge's shape at the next. r²SCAN+rVV10 also tried HSE06's lowest. rev-vdW-DF2 relaxed only r²SCAN+rVV10's lowest, or failing that HSE06's. Each of these three functionals has its own lattice, which is strained and held. Forces were brought under 0.025 eV/Å. The charges from −2 to +2 were tried. The screened hybrid is a single point on HSE06's structure. It is r²SCAN with a share of exact exchange that follows the sheet's calculated screening, from 7% at short range to 100% at long range. Spin–orbit coupling is only in the values that name it, which are single points with any moment along the normal. Each listed charge's lowest state in the main cell was tested by our DFT code's search for lower electronic states. A charged cell is corrected to a lone defect by our own form of the dielectric-slab correction (after Komsa and others, Phys. Rev. X 4, 031044), with r²SCAN+rVV10's static polarisabilities and the far atoms' potentials.", "lab_check_and_known_error": "This kind missed its lab check for levels, sites and ionisation energies, and passed it for the type of doping. The levels were measured by tunnelling in Mo and W dichalcogenides on substrates, while these sheets are free, and are themselves uncertain by 0.1 to 0.35 eV. With spin–orbit shifts added, HSE06's one-electron levels missed 21 measured depths by 0.30 eV on average (14% of the gap, against a mark of 10%), mostly by being shallower, and ordered 87% of clearly different pairs rightly. Its charge transition levels missed 12 by 0.29 eV (15%), the screened hybrid's by 0.27 (14%), and both ordered only 55% rightly. HSE06 had the measured type of doping in 24 of 26 cases, and the site, shape or spin in 10 of 14, some of them measured on thicker crystals, and two hosts' ionisation energies missed by 3% on average. Before doubtful measurements were set aside those were 25 of 29, 10 of 15 and, for three hosts, 6%. No formation energy was checked against a measurement. In r²SCAN+rVV10, and mostly in Mo and W dichalcogenides, a cell about twice as large moved formation energies and levels by 0.02 eV on average (under 1% of the mean energy or gap), though a shallow carrier's can move by 0.2. In that functional VASP repeated 49 formation energies to 0.02 eV on average (0.7% of their mean size), and 99 levels to under 0.01 eV (0.3% of the gap). In 59 cases from across this kind, a search with three times the starts found an HSE06 state that was over 0.1 eV lower (4% of a typical gap) at 10 of 195 charges, by up to 0.85 eV, though at none in a Mo or W dichalcogenide.", "definitions": "A defect counts as named while its guests stay near their sites and no other atom leaves its own by most of a bond. Other defects of the same atoms, such as swaps, weren't searched in full. Charge transition levels are thermodynamic, between the lowest shapes and spins found at each charge, and include the weakly screened energy of charging a sheet in vacuum. Of the band gaps, only the screened hybrid's and G₀W₀'s have that energy too, so a level just beyond another method's edge (a negative depth) can be inside a free sheet's gap. The screened hybrid's depths can be a few tenths of an eV too large, as its gap is mostly wider than G₀W₀'s and lacks spin–orbit coupling. A substrate or a dielectric would narrow the gap, and make donors and acceptors shallower. A carrier spreads over the cell if its mean weight on the outer half of the atoms is over 60% of that on all. A charge that is only such a carrier isn't counted, and a method that doesn't hold a charge has no value for its levels. A defect that is positive at mid-gap acts as a donor, and one that is negative as an acceptor, while a neutral one may still be a deep trap. There two charges are given where a level lies within 0.1 eV, and a neutral defect's spread carrier counts as given up. The screening length is 2π times the in-plane polarisability. One-electron levels are Kohn–Sham eigenvalues above that method's valence band, aligned by the far atoms with no charge correction. They're among the ten bands on either side of the last filled one, less those that spread over the cell. Without spin or spin–orbit coupling each holds two electrons. HSE06's solid reservoirs have r²SCAN+rVV10's cells, which are scaled to its own minimum unless they hold layers, chains or molecules. In a limit that is rich in one of the host's elements, the monolayer sets the other's, and no further compound is considered. A method in which the monolayer is unstable against its elements has no such limits. Heights count from the bent sheet, and nearest atoms are in Å from the defect's middle, with z along the normal. Moments are Hirshfeld's. A small v is a vacancy.", "notes": ["At the charge +2, r²SCAN+rVV10 didn't hold a further hole at the defect.", "At the charge +1, r²SCAN+rVV10 didn't hold a further hole at the defect.", "In HSE06 the level to the charge -2 lies well inside the conduction band, and isn't listed."], "host_values": {"lattice_constants_Å": {"HSE06": [3.221], "r²SCAN+rVV10": [3.233], "rev-vdW-DF2": [3.238]}, "bonds_in_HSE06_Å": {"W–Se": [2.51]}, "band_gap_eV": {"HSE06": 2.15, "screened hybrid": 2.67, "r²SCAN+rVV10": 1.77, "rev-vdW-DF2": 1.55, "r²SCAN+rVV10 with spin–orbit coupling": 1.42}, "valence_band_from_the_vacuum_eV": {"HSE06": -5.4, "screened hybrid": -5.7, "r²SCAN+rVV10": -5.26, "rev-vdW-DF2": -5.24, "r²SCAN+rVV10 with spin–orbit coupling": -5.03}, "static_screening_length_in_r²SCAN+rVV10_Å": 43.5, "formation_energy_eV_per_formula_unit": {"HSE06": -1.9, "r²SCAN+rVV10": -1.58, "rev-vdW-DF2": -1.44}}, "formation_energy_when_neutral_eV": {"from O₂ gas and solid Se (P3_121)": {"HSE06": -1.2, "r²SCAN+rVV10": -2.14, "rev-vdW-DF2": -2.29}, "on the two limits": "They are lower bounds, since a guest's own compounds with the host's elements may form first, which can raise them by several eV.", "W-rich, with O from O₂ gas": {"HSE06": -2.16, "r²SCAN+rVV10": -2.93, "rev-vdW-DF2": -3.01}, "Se-rich, with O from O₂ gas": {"HSE06": -1.2, "r²SCAN+rVV10": -2.14, "rev-vdW-DF2": -2.29}}, "charge_with_the_Fermi_level_at_mid_gap": {"HSE06": "0", "screened hybrid": "0", "r²SCAN+rVV10": "0", "rev-vdW-DF2": "0"}, "charges_stable_within_the_gap": {"HSE06": [0], "screened hybrid": [0, -1]}, "charge_transition_levels": [{"transition": "(0/-1)", "from_the_vacuum_eV": {"HSE06": -3.1, "screened hybrid": -3.18, "r²SCAN+rVV10": -3.28, "r²SCAN+rVV10 with spin–orbit coupling": -3.31}, "above_the_valence_band_eV": {"HSE06": 2.3, "screened hybrid": 2.52, "r²SCAN+rVV10": 1.98, "r²SCAN+rVV10 with spin–orbit coupling": 1.71}, "below_the_conduction_band_eV": {"HSE06": -0.15, "screened hybrid": 0.15, "r²SCAN+rVV10": -0.22, "r²SCAN+rVV10 with spin–orbit coupling": -0.29}}], "agreement_of_the_methods": "HSE06, r²SCAN+rVV10 and rev-vdW-DF2 agree on the sign of the formation energy from the elements, and span 1.09 eV, or 48% of the largest. HSE06, screened hybrid, r²SCAN+rVV10 and rev-vdW-DF2 agree on its charge at mid-gap. From the vacuum, the 3 functionals' (0/-1) levels span 0.18 eV, or 8% of HSE06's gap.", "states": [{"charge": 0, "method": "HSE06", "net_spin_μB": 0, "structure": "One O lies 0.71 Å inwards and 0.17 Å sideways from a site of Se, with 3 W at 1.98 and 2.15 (×2) Å. One O lies in the sheet's middle plane, in a hollow, with 3 W at 1.93 (×2) and 1.96 Å.", "Bader_charges_e": ["O -1.14", "O -1.20"], "one_electron_levels_in_the_gap_eV": {"HSE06": ["2.08: empty, 55% on W, 42% on Se"], "r²SCAN+rVV10 with spin–orbit coupling": []}, "nearest_atoms": ["O 0.88 0.51 0.90", "O -0.88 -0.51 -0.07", "W 0.84 -1.39 -0.11", "W -0.79 1.42 -0.11", "W -2.58 -1.49 -0.04", "W 2.34 1.35 -0.15", "Se -2.52 0.49 1.67", "Se -0.84 -2.42 1.67", "Se -2.58 0.50 -1.76", "Se -0.86 -2.48 -1.76", "Se 0.82 0.47 -1.97", "Se 3.89 0.44 1.60", "Se 2.32 3.15 1.60", "Se -0.83 3.17 1.65", "Se 2.33 -2.30 1.65", "W 3.94 -1.43 -0.07", "W 0.73 4.13 -0.07", "W -4.14 1.39 -0.02", "W -0.86 -4.28 -0.02"]}, {"charge": -1, "method": "HSE06", "net_spin_μB": 1, "structure": "One O lies 0.73 Å inwards and 0.17 Å sideways from a site of Se, with 3 W at 1.98 and 2.15 (×2) Å. One O lies in the sheet's middle plane, in a hollow, with 3 W at 1.94 (×2) and 1.96 Å.", "largest_moments_μB": ["W 0.24", "W 0.12", "W 0.12", "W 0.06", "W 0.06"], "Bader_charges_e": ["O -1.15", "O -1.20"], "one_electron_levels_in_the_gap_eV": {"HSE06": ["1.83: up, filled, 57% on W, 40% on Se"], "r²SCAN+rVV10 with spin–orbit coupling": ["1.35: filled"]}, "charge_correction_eV": 0.78, "nearest_atoms": ["O 0.88 0.51 0.88", "O -0.88 -0.51 -0.06", "W 0.84 -1.40 -0.10", "W -0.79 1.43 -0.10", "W -2.58 -1.49 -0.03", "W 2.34 1.35 -0.14", "Se -2.51 0.48 1.68", "Se -0.84 -2.42 1.68", "Se -2.57 0.49 -1.75", "Se -0.86 -2.47 -1.75", "Se 0.80 0.46 -1.97", "Se 3.89 0.44 1.62", "Se 2.33 3.15 1.62", "Se -0.83 3.18 1.66", "Se 2.34 -2.31 1.66", "W 3.93 -1.43 -0.07", "W 0.72 4.12 -0.07", "W -4.13 1.39 -0.01", "W -0.86 -4.27 -0.01"]}], "lowest_neutral_shapes_of_the_search": [{"method": "r²SCAN+rVV10, roughly, in the small cell", "above_the_lowest_eV": 0.0, "net_spin_μB": 0, "structure": "One O lies 0.69 Å inwards and 0.17 Å sideways from a site of Se, with 3 W at 1.99, 2.15 and 2.17 Å. One O lies in the sheet's middle plane, in a hollow, with 3 W at 1.94 (×2) and 1.97 Å."}, {"method": "r²SCAN+rVV10, roughly, in the small cell", "above_the_lowest_eV": 0.59, "net_spin_μB": 0, "structure": "One O lies 1.51 Å beyond the sheet's outer plane of atoms, in line with a site of Se along the normal, with 1 Se at 1.65 Å. One O lies 0.69 Å inwards from a site of Se, with 3 W at 2.05 Å."}, {"method": "r²SCAN+rVV10, roughly, in the small cell", "above_the_lowest_eV": 0.86, "net_spin_μB": 0, "structure": "One O lies 0.70 Å inwards and 0.17 Å sideways from a site of Se, with 3 W at 2.01 (×2) and 2.05 Å. One O lies 0.28 Å beyond the sheet's outer plane of atoms, with 1 Se at 1.74 Å and 1 W at 2.07 Å. Of the host's atoms, these have drawn apart: Se–W from 2.52 to 3.11 Å."}, {"method": "r²SCAN+rVV10, roughly, in the small cell", "above_the_lowest_eV": 2.43, "net_spin_μB": 0, "structure": "One O lies 0.43 Å inwards and 0.61 Å sideways from a site of Se, with 1 O at 1.44 Å and 2 W at 2.08 Å. From it, that site's other neighbours are 1 W at 2.84 Å. One O lies 0.76 Å sideways from a site of Se, with 1 O at 1.44 Å and 1 W at 2.04 Å."}], "run_times": ["r²SCAN+rVV10 single point in our DFT code (48 atoms): 22 s on 4 vCPUs (AMD EPYC).", "r²SCAN+rVV10 rough relaxations of the search, up to eight in turn, in our DFT code, 14 runs (49 atoms): 76 to 1,735 s each on 4 vCPUs (AMD EPYC 9755).", "relaxations with a learned potential, and not DFT (49 atoms): 4 s on one shared H100.", "r²SCAN+rVV10 single point in our DFT code, 4 runs (108 to 109 atoms): 49 to 175 s each on 16 vCPUs (AMD EPYC, AMD EPYC 9755).", "r²SCAN+rVV10 relaxation in our DFT code, 9 runs (109 atoms): 158 to 681 s each on 16 vCPUs (AMD EPYC 9755, Intel Xeon 6975P-C).", "HSE06 single point in our DFT code (108 atoms): 577 s on 16 vCPUs (AMD EPYC 9755).", "HSE06 relaxation in our DFT code, 5 runs (109 atoms): 18 to 33 s each on one H100.", "HSE06 search for a lower electronic state in our DFT code, 3 runs (109 atoms): 63 to 77 s each on one H100.", "r²SCAN+rVV10 search for a lower electronic state in our DFT code, 2 runs (109 atoms): 643 to 862 s each on 16 vCPUs (AMD EPYC 9755).", "screened hybrid single point in our DFT code (108 atoms): 33 s on one H100.", "screened hybrid single point with a search for a lower electronic state in our DFT code, 3 runs (109 atoms): 51 to 166 s each on one H100.", "rev-vdW-DF2 single point in our DFT code (108 atoms): 48 s on 16 vCPUs (Intel Xeon).", "rev-vdW-DF2 relaxation with a search for a lower electronic state in our DFT code, 3 runs (109 atoms): 134 to 474 s each on 16 vCPUs (AMD EPYC 9755, Intel Xeon 6975P-C).", "r²SCAN+rVV10 spin–orbit single point in our DFT code (108 atoms): 20 s on one H100.", "r²SCAN+rVV10 spin–orbit single point with a search for a lower electronic state in our DFT code, 2 runs (109 atoms): 24 to 50 s each on one H100."]}